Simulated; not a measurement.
{"formula": "K2NpS4", "space_group": "I4/mmm", "property": "relaxed structure and formation energy", "method": {"name": "r²SCAN+rVV10", "program": "dft", "known_error": "On compounds of Pa to Cm in our tests, with or without rVV10, it missed over 50 measured formation enthalpies by 0.07 to 0.08 eV per atom and 147 volumes by 2.2% on average."}, "notes": ["A learned potential took the relaxation's first steps, and DFT finished it. No distortion of lower symmetry was looked for, except any that an order of spins or orbitals brings, so the crystal may be unstable against one.", "The values with spin–orbit coupling rest on a further run, with no atom moved and the spins started along c. All the others leave it out. With Pa to Cm we haven't tested the coupling's effect on the formation energy against measurement, and it can differ much between functionals and between programs.", "The hull is built from a list of measured and predicted phases of these elements, in the same method. Most of those were relaxed by a learned potential and then loosely by DFT, which in a few left the potential's cell as it was.", "In our tests the cohesive energies of Th to Cm missed by up to 1 eV per atom.", "A label such as S1 counts that element's sites, in the structure's order.", "The formation energy is relative to bcc K, α-Np and orthorhombic S₈.", "Our list of phases has no other structure of this formula, so none was compared.", "A partly filled 5f shell has several states in r²SCAN, and a calculation can end in one that is up to 0.1 eV per atom above the lowest, with another gap and another ranking of the magnetic orders.", "The moments on neptunium are the spins alone, without the orbital moment, which opposes the spin and is usually as large or larger. The real moments on neptunium, and their order, may be quite different, or they may vanish.", "Neptunium has no stable isotope, so this crystal is radioactive.", "Its two gaps alone don't show whether spin–orbit coupling has inverted the bands.", "With spin–orbit coupling a gap in r²SCAN+rVV10 is usually too narrow, unless the bands are inverted, so it needn't be nearer the real one than the gap without.", "r²SCAN+rVV10 can choose the wrong magnetic order, or give one to a crystal that really has none."], "values": {"formation_energy_eV_per_atom": -1.354, "energy_above_hull_meV_per_atom": 169, "cohesive_energy_eV_per_atom": 4.08, "band_gap_eV": 0.38, "gap_is_direct": true, "least_direct_gap_eV": 0.38, "density_g_per_cm3": 3.61, "volume_Å3_per_atom": 29.15, "magnetic_order": "antiferromagnetic", "kind_of_order_is_decided_in_this_method": true, "net_moment_μB_per_formula_unit": 0.0, "formation_energy_with_spin_orbit_eV_per_atom": -1.374, "band_gap_with_spin_orbit_eV": 0.06, "dimensions_of_bonding": 3, "is_polar": false, "nearest_neighbours_Å": {"Np–S": 2.43, "K–S": 3.17}, "neighbours": {"K": "9 S (1 at 3.17, 4 at 3.39 and 4 at 3.61 Å)", "Np": "6 S (2 at 2.43 and 4 at 2.55 Å) [NpS₆ octahedron]", "S1": "2 Np at 2.55 Å (180° apart) and 4 K at 3.39 Å", "S2": "1 Np at 2.43 Å and 5 K (1 at 3.17 and 4 at 3.61 Å)"}, "lowest_mixture_of_other_formulas": [{"formula": "K2NpS3", "space_group": "C2/m", "share_of_atoms": 0.629, "formation_energy_eV_per_atom": -1.769, "structure_is_from": "Alexandria"}, {"formula": "K2S5", "space_group": "P2_12_12_1", "share_of_atoms": 0.2, "formation_energy_eV_per_atom": -0.723, "structure_is_from": "the Materials Project"}, {"formula": "KNp2S6", "space_group": "Immm", "share_of_atoms": 0.171, "formation_energy_eV_per_atom": -1.556, "structure_is_by_analogy": true}], "energy_above_that_mixture_meV_per_atom": 169}, "structure": {"cell": {"a": 5.104, "c": 15.663}, "sites": [["K", "4e", 0, 0, 0.3576], ["Np", "2a", 0, 0, 0], ["S", "4c", 0, 0.5, 0], ["S", "4e", 0, 0, 0.1552]], "relaxed_in": "r²SCAN+rVV10", "before_relaxation": {"source": "a calculated one from the Alexandria database", "space_group": "I4/mmm", "cell": {"a": 5.152, "c": 15.965}, "sites": [["K", "4e", 0, 0, 0.3569], ["Np", "2a", 0, 0, 0], ["S", "4c", 0, 0.5, 0], ["S", "4e", 0, 0, 0.1532]]}}, "notes_on_the_results": {"notes": ["Through its 6 S, Np shares corners with 4 Np (Np–S–Np 180°). That count leaves out K.", "Its gap is called direct or indirect in the zone of the magnetic cell, which is twice as large as the crystal's primitive cell and folds its bands. r²SCAN puts the filled 5f levels of neptunium too high and the empty ones too low, so the real gap may be much wider than r²SCAN's."]}, "run_times": {"relaxation_and_ground_state": ["The learned potential PET-OMat, first guess at the structure, which DFT may not use (7 atoms): 8 s on 4 vCPUs (AMD EPYC).", "r²SCAN+rVV10 single point, 6 runs (7 atoms): from 13 s (147 k-points, light settings) to 52 s (75 k-points, spin-polarised) on 4 vCPUs (Intel Xeon), summing to 3.0 min.", "r²SCAN+rVV10 single point, 9 runs (spin-polarised): from 20 s (7 atoms, 75 k-points) to 73 s (14 atoms, 144 k-points, light settings) on 16 vCPUs (Intel Xeon), summing to 5.6 min.", "r²SCAN+rVV10 relaxation, 2 runs (spin-polarised): 47 s (7 atoms, 200 k-points, 5 steps) and 63 s (14 atoms, 48 k-points, 4 steps) on 16 vCPUs (Intel Xeon).", "r²SCAN+rVV10 single point with band energies, 3 runs (14 atoms, spin-polarised): from 17 s (36 k-points, bands at 11 k-points) to 65 s (256 k-points, bands at 75 k-points) on 16 vCPUs (Intel Xeon), summing to 1.8 min.", "r²SCAN+rVV10+SOC single point with band energies, 2 runs (14 atoms, 36 k-points): 4.9 min (bands at 11 k-points) and 9.3 min (with a search for the band edges over many further k-points) on 16 vCPUs (Intel Xeon).", "Together these used 6.5 vCPU-hours."]}}